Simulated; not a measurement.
{"material": "amorphous SiO₂/largely crystalline HfO₂ with an oxide layer of 75% Pm and 25% Pb", "family": "dipole layers between amorphous silica and largely crystalline hafnia", "design": {"dopant": "Pm", "codopant": "Pb", "share": 25}, "added_cations_1e14_per_cm2": {"Pb": 1.81, "Pm": 5.44}, "method": "Learned potentials made this structure. NEP89 quenched the two films, and PET-MAD relaxed them, and then, with every mass set to 25 u, melted the middle of the stack at 5000 K, held it at 3200 K for 4.5 ps, cooled it to 1400 K in 9 ps and then to 100 K, and relaxed it. r²SCAN in our DFT code at 500 eV (PAW, Γ point, dipole correction) then relaxed it for up to 12 steps, towards 0.12 eV/Å. Atoms tagged 0 stayed where the potentials put them, and those tagged 2 moved as one body. The undoped stacks' and crystalline oxides' values were calculated beforehand in our DFT code, with the same PAW files. A threshold shift is the vacuum step of a blank, which is the same stack with a layer of HfO₂, less this stack's. The learned potential is poor for open 4f shells, so it melted La in place of Pm, and only the DFT relaxation tells the two apart. There Pm is trivalent, with its 4f electrons held in the core, so their levels are left out of the gap.", "check_against_measurements": "This method missed its check: for six elements, differences between mean shifts were 0.32 V off, where 0.25 was allowed and predicting no change gives 0.44. That supports a large change's direction, and not its size. The other quantities are unchecked. No measured shift was compared for Pb. No measured shift was compared for Pm.", "limits": "There is no silicon channel, gate metal or fixed charge, and the layer was put at the interface by hand. The potentials have no explicit long-range electrostatics. PET-MAD's energies favour large dipoles more than r²SCAN's do, so it probably exaggerates differences between layers. The slab's free faces can set its gap. The melt's height is fixed by an assumed volume for each oxide, which the added thickness mostly repeats.", "note": "This is one small glass. Its step scatters from glass to glass by 0.6 to 1.2 V, depending on the layer, so only the mean of many is a prediction. A state's shares are as our DFT code divides it among the atoms, and another division would give other shares.", "caution": "Some of these results are doubtful; see the notes after them.", "zero_of_the_shifts": "The blank only adds HfO₂ to HfO₂, which should shift nothing, yet its vacuum step lies 0.26 ± 0.05 V from that of the stack with no layer, for an unknown cause. So the zero of these shifts is unsure by about that much, and those from the blank were mostly more negative than the measured ones.", "threshold_shift_of_all_cells_V": {"mean": -0.621, "standard_error": 0.069, "cells": 128, "mean_from_the_stack_with_no_layer": -0.356}, "r2SCAN": {"vacuum_step_hafnia_less_silica_eV": -0.353, "slab_gap_eV": 2.649, "highest_filled_state_shares": {"O": 0.85, "Si": 0.01, "Hf": 0.02, "Pm": 0.01, "Pb": 0.11}, "lowest_empty_state_shares": {"O": 0.36, "Si": 0.03, "Hf": 0.0, "Pm": 0.04, "Pb": 0.57}, "threshold_shift_V": -1.07, "largest_force_left_eV_per_angstrom": 0.575, "dopants": {"Pb": {"effective_coordination_number": 3.17, "oxygen_bond_angstrom": 2.341, "share_of_its_oxygens_on_Si": 0.71, "share_of_its_oxygens_on_Hf": 0.29}, "Pm": {"effective_coordination_number": 5.81, "oxygen_bond_angstrom": 2.371, "share_of_its_oxygens_on_Si": 0.48, "share_of_its_oxygens_on_Hf": 0.74}}, "Si_O_Si_bridges": 39, "oxygens_on_one_Si": 18, "O_O_bonds": 0}, "structure_from_the_learned_potentials": {"cell_angstrom": [10.5, 10.5, 29.0], "elements": "O O Si O O O O O O Si Si O Si Si Si O O O Si O O O Si O O O Si Si O O Si O O O Si O Si O O Si O O O O O Si O Si O Si Si O O Si Si Si O O O O O Si O O O O Si Si O O O O Hf Hf O Hf O O Hf O Hf O O Hf Hf O Hf O Hf O O O O O O Hf O O O O O Hf O Hf O O Hf Hf O O Hf O O O O O O O O O Hf O O O O Hf O O Hf Hf Hf O O Hf O Hf Hf O O O O O Hf O O Pm Pb Pm O O O O O O O O O Pb Pm Pm Pm Pm O", "tags": "1000010001111101010001000001111010010001110111011001110010010001001010101112121211112221212222111111221111212121222121221211221211112222222211221111111111111111111", "positions_angstrom": [[5.364, 4.245, 9.998], [2.27, 1.735, 8.194], [4.449, 5.534, 5.996], [8.019, 7.15, 5.004], [8.524, 3.012, 6.228], [0.331, 5.134, 10.285], [5.318, 6.712, 5.255], [0.569, 9.319, 8.444], [6.514, 10.289, 7.494], [3.425, 10.367, 10.122], [3.238, 7.504, 11.356], [6.042, 8.494, 9.661], [1.919, 2.369, 9.648], [10.103, 7.958, 17.622], [6.81, 8.898, 8.311], [10.372, 5.832, 12.902], [5.598, 1.404, 5.631], [8.33, 9.117, 8.932], [6.651, 0.181, 5.896], [6.735, 7.722, 7.201], [9.37, 0.597, 7.647], [1.994, 4.761, 13.966], [8.494, 4.187, 7.341], [1.124, 5.967, 8.119], [9.398, 8.479, 6.694], [2.342, 7.92, 6.972], [1.857, 1.486, 6.606], [9.924, 3.803, 9.985], [4.933, 0.327, 10.326], [10.378, 0.116, 14.317], [1.3, 6.231, 13.563], [7.057, 4.287, 8.041], [2.577, 1.213, 10.582], [2.818, 5.676, 5.902], [5.484, 4.293, 8.386], [1.243, 7.99, 17.766], [4.62, 2.615, 6.129], [8.17, 0.663, 5.459], [8.886, 5.684, 6.924], [6.226, 8.135, 11.293], [2.358, 7.093, 12.649], [6.516, 4.862, 12.457], [1.88, 10.378, 6.374], [4.832, 7.286, 11.572], [0.391, 2.496, 10.186], [1.73, 5.407, 9.531], [4.791, 5.529, 7.591], [9.369, 1.316, 14.657], [6.311, 9.412, 12.288], [1.972, 9.331, 7.607], [1.638, 6.504, 6.653], [8.67, 4.017, 10.95], [9.795, 8.876, 16.348], [5.461, 3.994, 11.648], [9.27, 1.555, 6.324], [6.573, 7.714, 5.582], [2.691, 6.55, 10.143], [0.367, 1.914, 6.047], [4.869, 4.063, 5.396], [3.584, 2.501, 14.376], [4.868, 2.918, 7.73], [9.285, 6.987, 6.042], [3.149, 9.836, 8.599], [7.566, 7.22, 11.53], [9.59, 3.572, 8.369], [6.321, 9.27, 5.109], [3.495, 4.041, 13.877], [9.541, 9.507, 7.95], [3.013, 9.111, 11.102], [3.066, 2.214, 5.809], [2.47, 3.931, 9.515], [0.346, 6.641, 5.651], [4.876, 1.612, 19.497], [10.456, 1.877, 17.984], [10.008, 0.55, 20.179], [3.142, 0.734, 22.459], [4.618, 5.327, 17.877], [8.392, 9.826, 21.98], [5.545, 9.188, 16.823], [6.64, 7.421, 23.994], [8.228, 10.193, 19.507], [7.74, 0.97, 14.531], [8.103, 4.797, 18.836], [8.284, 3.336, 20.0], [10.141, 5.982, 22.47], [3.138, 4.607, 23.944], [8.395, 3.317, 23.567], [8.174, 5.868, 14.358], [4.893, 8.568, 23.564], [5.54, 0.39, 15.714], [1.393, 7.098, 22.178], [4.89, 1.852, 22.174], [4.892, 7.1, 22.176], [3.14, 9.858, 23.927], [4.345, 4.829, 15.05], [8.368, 6.691, 19.549], [6.494, 0.46, 20.363], [3.17, 5.66, 20.376], [5.349, 7.713, 18.315], [9.597, 8.586, 19.083], [10.14, 7.42, 23.993], [3.142, 5.981, 22.47], [3.274, 0.66, 20.394], [1.303, 4.802, 19.788], [7.352, 10.18, 17.639], [6.549, 5.972, 20.397], [6.641, 5.984, 22.468], [5.19, 8.942, 19.966], [10.146, 2.167, 23.987], [1.253, 0.45, 17.653], [8.392, 8.571, 23.565], [5.911, 2.429, 11.821], [8.397, 4.576, 21.988], [1.396, 1.851, 22.168], [1.387, 9.823, 21.98], [3.567, 3.224, 19.357], [6.644, 9.863, 23.936], [7.501, 3.538, 16.099], [4.897, 9.824, 21.981], [10.146, 4.61, 23.945], [3.304, 7.079, 18.021], [3.142, 2.164, 23.994], [7.207, 8.437, 19.931], [6.61, 7.952, 15.686], [4.887, 4.574, 21.988], [4.891, 3.317, 23.569], [4.801, 10.254, 18.536], [6.642, 4.61, 23.938], [4.945, 4.751, 19.815], [7.124, 1.594, 16.632], [8.372, 5.581, 12.326], [10.203, 6.002, 20.314], [8.39, 7.1, 22.176], [10.144, 0.732, 22.461], [6.642, 2.17, 23.99], [1.392, 8.567, 23.565], [6.642, 0.735, 22.462], [3.144, 7.418, 23.996], [10.141, 9.861, 23.936], [8.393, 1.851, 22.174], [6.241, 3.142, 20.125], [0.895, 3.228, 16.933], [1.394, 3.316, 23.566], [1.392, 4.572, 21.985], [3.63, 8.379, 16.484], [1.512, 9.725, 19.626], [6.66, 1.481, 9.926], [1.439, 9.365, 15.568], [5.4, 2.243, 17.629], [1.004, 7.11, 14.881], [9.319, 1.516, 16.339], [9.173, 6.633, 17.603], [1.967, 5.443, 18.055], [3.298, 8.188, 19.72], [8.319, 1.842, 18.637], [9.722, 2.774, 14.07], [4.0, 4.227, 12.329], [8.429, 8.431, 14.476], [9.814, 4.445, 15.482], [3.307, 3.436, 16.895], [6.352, 5.545, 15.928], [5.503, 0.766, 13.449], [10.46, 3.273, 19.608]]}, "structure_after_r2SCAN": {"cell_angstrom": [10.5, 10.5, 29.0], "elements": "O O Si O O O O O O Si Si O Si Si Si O O O Si O O O Si O O O Si Si O O Si O O O Si O Si O O Si O O O O O Si O Si O Si Si O O Si Si Si O O O O O Si O O O O Si Si O O O O Hf Hf O Hf O O Hf O Hf O O Hf Hf O Hf O Hf O O O O O O Hf O O O O O Hf O Hf O O Hf Hf O O Hf O O O O O O O O O Hf O O O O Hf O O Hf Hf Hf O O Hf O Hf Hf O O O O O Hf O O Pm Pb Pm O O O O O O O O O Pb Pm Pm Pm Pm O", "tags": "1000010001111101010001000001111010010001110111011001110010010001001010101112121211112221212222111111221111212121222121221211221211112222222211221111111111111111111", "positions_angstrom": [[5.339, 4.262, 9.988], [2.27, 1.735, 8.194], [4.449, 5.534, 5.996], [8.019, 7.15, 5.004], [8.524, 3.012, 6.228], [0.319, 5.03, 10.283], [5.318, 6.712, 5.255], [0.569, 9.319, 8.444], [6.514, 10.289, 7.494], [3.503, 10.389, 10.085], [3.111, 7.554, 11.301], [5.988, 8.32, 9.565], [1.962, 2.377, 9.645], [9.698, 8.05, 17.02], [6.81, 8.898, 8.311], [9.896, 6.288, 12.411], [5.598, 1.404, 5.631], [8.322, 9.122, 8.932], [6.651, 0.181, 5.896], [6.735, 7.722, 7.201], [9.37, 0.597, 7.647], [1.363, 4.979, 13.351], [8.494, 4.187, 7.341], [1.124, 5.967, 8.119], [9.398, 8.479, 6.694], [2.342, 7.92, 6.972], [1.857, 1.486, 6.606], [9.924, 3.704, 9.98], [5.044, 0.252, 10.299], [10.148, 0.733, 13.951], [0.796, 6.511, 13.195], [7.057, 4.287, 8.041], [2.71, 1.26, 10.549], [2.818, 5.676, 5.902], [5.484, 4.293, 8.386], [0.821, 8.094, 17.177], [4.62, 2.615, 6.129], [8.17, 0.663, 5.459], [8.886, 5.684, 6.924], [6.175, 7.826, 11.148], [2.048, 7.308, 12.473], [6.107, 4.748, 12.638], [1.88, 10.378, 6.374], [4.679, 7.223, 11.566], [0.431, 2.43, 10.173], [1.694, 5.383, 9.524], [4.791, 5.529, 7.591], [9.011, 1.815, 14.257], [6.511, 9.103, 12.086], [1.972, 9.331, 7.607], [1.638, 6.504, 6.653], [8.602, 3.754, 10.871], [9.347, 9.15, 15.914], [5.161, 3.936, 11.635], [9.27, 1.555, 6.324], [6.573, 7.714, 5.582], [2.621, 6.568, 10.093], [0.367, 1.914, 6.047], [4.869, 4.063, 5.396], [2.567, 2.744, 14.226], [4.868, 2.918, 7.73], [9.285, 6.987, 6.042], [3.149, 9.836, 8.599], [7.314, 6.696, 11.336], [9.59, 3.572, 8.369], [6.321, 9.27, 5.109], [2.766, 4.157, 13.495], [9.541, 9.507, 7.95], [3.046, 9.177, 11.074], [3.066, 2.214, 5.809], [2.476, 3.936, 9.45], [0.346, 6.641, 5.651], [4.295, 1.546, 18.832], [9.897, 1.756, 17.768], [9.565, 0.448, 19.46], [2.635, 0.626, 21.768], [4.164, 5.301, 17.223], [7.885, 9.717, 21.289], [5.063, 9.171, 16.138], [6.134, 7.312, 23.302], [7.695, 10.105, 18.877], [7.449, 1.228, 14.078], [7.803, 4.725, 17.975], [7.695, 3.411, 19.383], [9.635, 5.873, 21.779], [2.631, 4.499, 23.253], [7.888, 3.209, 22.875], [7.938, 5.856, 14.28], [4.386, 8.46, 22.873], [5.146, 0.391, 15.055], [0.886, 6.989, 21.487], [4.384, 1.744, 21.482], [4.385, 6.992, 21.484], [2.633, 9.75, 23.236], [3.616, 5.022, 14.595], [7.962, 6.636, 18.85], [5.932, 0.35, 19.683], [2.642, 5.578, 19.696], [4.87, 7.688, 17.601], [9.137, 8.513, 18.515], [9.633, 7.312, 23.302], [2.635, 5.872, 21.779], [2.725, 0.564, 19.711], [0.862, 4.561, 18.995], [6.848, 10.161, 17.024], [6.189, 5.731, 19.678], [6.134, 5.876, 21.776], [4.702, 8.899, 19.274], [9.639, 2.059, 23.296], [0.808, 0.493, 17.168], [7.885, 8.463, 22.874], [5.696, 2.401, 11.68], [7.89, 4.468, 21.296], [0.889, 1.743, 21.477], [0.88, 9.715, 21.289], [2.945, 3.196, 18.762], [6.137, 9.755, 23.245], [6.756, 3.635, 15.724], [4.39, 9.716, 21.29], [9.64, 4.501, 23.253], [2.823, 7.111, 17.305], [2.635, 2.056, 23.302], [6.708, 8.328, 19.255], [6.102, 7.918, 14.986], [4.381, 4.465, 21.296], [4.384, 3.208, 22.877], [4.279, 10.208, 17.854], [6.136, 4.502, 23.247], [4.409, 4.705, 19.136], [6.569, 1.642, 16.117], [8.226, 5.19, 12.384], [9.7, 5.888, 19.624], [7.884, 6.992, 21.485], [9.637, 0.624, 21.769], [6.135, 2.062, 23.298], [0.885, 8.459, 22.873], [6.135, 0.626, 21.77], [2.638, 7.309, 23.305], [9.634, 9.753, 23.244], [7.886, 1.743, 21.482], [5.655, 3.059, 19.404], [0.448, 3.38, 17.214], [0.888, 3.208, 22.875], [0.885, 4.464, 21.294], [3.123, 8.496, 15.803], [1.063, 9.617, 19.008], [6.674, 1.636, 9.818], [0.959, 9.67, 15.152], [4.736, 2.184, 16.978], [0.469, 7.426, 14.468], [8.897, 1.968, 15.956], [8.844, 6.681, 16.901], [1.52, 5.546, 17.367], [2.827, 8.136, 19.052], [7.736, 1.784, 18.153], [9.05, 3.386, 13.768], [3.604, 4.09, 12.059], [8.198, 8.244, 13.998], [8.948, 4.53, 15.858], [2.766, 3.515, 16.366], [5.718, 5.598, 15.104], [5.621, 0.462, 12.896], [9.754, 3.147, 19.351]]}, "notes_on_the_results": {"known_limit": "Where our DFT code holds a lanthanide's 4f shell in the core, it uses pslibrary's PAW files with an added f projector. That projector was set by agreement with VASP, so a repeat in VASP isn't wholly independent. "}, "run_times": ["melt and quench of 2 cells with the learned potential PET-MAD, 64 runs (163 atoms): 2,333 to 4,987 s each on 4 vCPUs (AMD EPYC, Intel Xeon).", "r²SCAN relaxation in our DFT code, 128 runs (163 atoms): 156 to 1,598 s each on 16 vCPUs (AMD EPYC, Intel Xeon).", "HSE06 single point in our DFT code, 4 runs (163 atoms): 1,265 to 1,348 s each on 16 vCPUs (AMD EPYC, Intel Xeon)."]}